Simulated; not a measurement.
{"formula": "LaBi5O9", "space_group": "Cm", "property": "infrared spectrum", "method": {"name": "r²SCAN+rVV10, from the harmonic vibrations at Γ and the Born charges, with the response to a field in r²SCAN", "program": "dft", "known_error": "In our tests of r²SCAN on 200 measured infrared and Raman lines of 41 crystals, half of the frequencies were within 1.6% and nine in ten within 7%, soft ones worst, but no intensity was compared with a measurement."}, "notes": ["By symmetry, the optical modes are 28A′ + 14A″, seen in both Raman and infrared spectra.", "Only a few kinds of bond are examined in naming a mode's motion, so it may also stretch others.", "The lines are at their harmonic, transverse frequencies, and a negative one is imaginary. Stability away from Γ wasn't calculated. Intensities are areas, averaged over directions and for a mole of the formula as it's written. A relative one has the largest as 100. Brackets give the direction of the field that is absorbed. Only the main shares of the kinetic energy are given.", "r²SCAN can greatly overstate the polar distortion of a salt of Pb or Bi, and the frequencies and the static permittivity may then be well off.", "The values leave out spin–orbit coupling.", "The remaining notes are on the crystal's structure and ground state.", "The gap in r²SCAN+rVV10 is typically 20 to 30% too narrow, by our tests."], "caution": "Some of these results are doubtful; see the notes after them.", "structure": {"cell": {"a": 18.381, "b": 3.945, "c": 6.868, "beta": 98.83}, "sites": [["La", "2a", 0, 0, 0], ["Bi", "2a", 0.1603, 0, 0.4191], ["Bi", "2a", 0.3268, 0, 0.0875], ["Bi", "2a", 0.494, 0, 0.5027], ["Bi", "2a", 0.6639, 0, 0.8799], ["Bi", "2a", 0.8231, 0, 0.6035], ["O", "2a", 0.0418, 0, 0.3732], ["O", "2a", 0.133, 0, 0.0575], ["O", "2a", 0.2248, 0, 0.7384], ["O", "2a", 0.3374, 0, 0.4284], ["O", "2a", 0.4417, 0, 0.1295], ["O", "2a", 0.5451, 0, 0.8274], ["O", "2a", 0.6304, 0, 0.541], ["O", "2a", 0.8439, 0, 0.9406], ["O", "2a", 0.9374, 0, 0.6509]], "relaxed_in": "r²SCAN+rVV10", "starting_structure": "a calculated one from the Alexandria database"}, "values": {"infrared_active_lines": 42, "strongest_line_cm-1": null, "as_calculated_for_the_unstable_structure": {"strongest_line_cm-1": 485, "its_intensity_km_per_mol": 1670, "total_intensity_km_per_mol": 16031, "highest_polar_longitudinal_frequency_cm-1": 625, "lines": [{"frequency_cm-1": -116, "symmetry": "A″ (∥ b)", "relative_intensity": 95, "raman_active": true, "kinetic_energy": "O 61%, Bi 38%", "motion": "stretches Bi–O"}, {"frequency_cm-1": 27, "symmetry": "A″ (∥ b)", "relative_intensity": 17, "raman_active": true, "kinetic_energy": "Bi 87%"}, {"frequency_cm-1": 44, "symmetry": "A′ (⊥ b)", "relative_intensity": 22, "raman_active": true, "kinetic_energy": "Bi 86%"}, {"frequency_cm-1": 57, "symmetry": "A″ (∥ b)", "relative_intensity": 7, "raman_active": true, "kinetic_energy": "Bi 90%"}, {"frequency_cm-1": 59, "symmetry": "A′ (⊥ b)", "relative_intensity": 14, "raman_active": true, "kinetic_energy": "Bi 79%"}, {"frequency_cm-1": 65, "symmetry": "A′ (⊥ b)", "relative_intensity": 27, "raman_active": true, "kinetic_energy": "Bi 75%, O 17%"}, {"frequency_cm-1": 66, "symmetry": "A″ (∥ b)", "relative_intensity": 3, "raman_active": true, "kinetic_energy": "Bi 83%"}, {"frequency_cm-1": 83, "symmetry": "A″ (∥ b)", "relative_intensity": 5, "raman_active": true, "kinetic_energy": "Bi 64%, O 19%, La 17%"}, {"frequency_cm-1": 84, "symmetry": "A′ (⊥ b)", "relative_intensity": 12, "raman_active": true, "kinetic_energy": "Bi 75%"}, {"frequency_cm-1": 93, "symmetry": "A′ (⊥ b)", "relative_intensity": 18, "raman_active": true, "kinetic_energy": "Bi 76%"}, {"frequency_cm-1": 103, "symmetry": "A′ (⊥ b)", "relative_intensity": 28, "raman_active": true, "kinetic_energy": "Bi 78%, O 17%"}, {"frequency_cm-1": 112, "symmetry": "A″ (∥ b)", "relative_intensity": 17, "raman_active": true, "kinetic_energy": "La 51%, Bi 26%, O 23%"}, {"frequency_cm-1": 117, "symmetry": "A′ (⊥ b)", "relative_intensity": 35, "raman_active": true, "kinetic_energy": "Bi 65%, O 18%, La 16%"}, {"frequency_cm-1": 124, "symmetry": "A′ (⊥ b)", "relative_intensity": 37, "raman_active": true, "kinetic_energy": "Bi 41%, O 37%, La 22%"}, {"frequency_cm-1": 143, "symmetry": "A′ (⊥ b)", "relative_intensity": 25, "raman_active": true, "kinetic_energy": "Bi 76%, O 21%"}, {"frequency_cm-1": 149, "symmetry": "A″ (∥ b)", "relative_intensity": 10, "raman_active": true, "kinetic_energy": "O 80%, Bi 18%", "motion": "stretches Bi–O"}, {"frequency_cm-1": 156, "symmetry": "A′ (⊥ b)", "relative_intensity": 17, "raman_active": true, "kinetic_energy": "O 49%, Bi 26%, La 25%"}, {"frequency_cm-1": 163, "symmetry": "A′ (⊥ b)", "relative_intensity": 34, "raman_active": true, "kinetic_energy": "Bi 50%, La 27%, O 23%"}, {"frequency_cm-1": 199, "symmetry": "A′ (⊥ b)", "relative_intensity": 18, "raman_active": true, "kinetic_energy": "O 60%, Bi 32%"}, {"frequency_cm-1": 208, "symmetry": "A′ (⊥ b)", "relative_intensity": 61, "raman_active": true, "kinetic_energy": "O 46%, Bi 31%, La 23%"}, {"frequency_cm-1": 219, "symmetry": "A″ (∥ b)", "relative_intensity": 76, "raman_active": true, "kinetic_energy": "O 92%", "motion": "stretches Bi–O"}, {"frequency_cm-1": 236, "symmetry": "A″ (∥ b)", "relative_intensity": 1, "raman_active": true, "kinetic_energy": "O 95%"}, {"frequency_cm-1": 245, "symmetry": "A′ (⊥ b)", "relative_intensity": 58, "raman_active": true, "kinetic_energy": "O 90%"}, {"frequency_cm-1": 255, "symmetry": "A′ (⊥ b)", "relative_intensity": 4, "raman_active": true, "kinetic_energy": "O 89%"}, {"frequency_cm-1": 262, "symmetry": "A′ (⊥ b)", "relative_intensity": 1, "raman_active": true, "kinetic_energy": "O 90%"}, {"frequency_cm-1": 300, "symmetry": "A′ (⊥ b)", "relative_intensity": 11, "raman_active": true, "kinetic_energy": "O 96%"}, {"frequency_cm-1": 312, "symmetry": "A″ (∥ b)", "relative_intensity": 52, "raman_active": true, "kinetic_energy": "O 94%"}, {"frequency_cm-1": 318, "symmetry": "A′ (⊥ b)", "relative_intensity": 13, "raman_active": true, "kinetic_energy": "O 97%", "motion": "stretches Bi–O"}, {"frequency_cm-1": 345, "symmetry": "A″ (∥ b)", "relative_intensity": 11, "raman_active": true, "kinetic_energy": "O 99%", "motion": "stretches Bi–O"}, {"frequency_cm-1": 349, "symmetry": "A″ (∥ b)", "relative_intensity": 0, "raman_active": true, "kinetic_energy": "O 99%"}, {"frequency_cm-1": 357, "symmetry": "A′ (⊥ b)", "relative_intensity": 26, "raman_active": true, "kinetic_energy": "O 97%", "motion": "stretches Bi–O"}, {"frequency_cm-1": 372, "symmetry": "A′ (⊥ b)", "relative_intensity": 15, "raman_active": true, "kinetic_energy": "O 98%"}, {"frequency_cm-1": 384, "symmetry": "A″ (∥ b)", "relative_intensity": 22, "raman_active": true, "kinetic_energy": "O 98%", "motion": "stretches Bi–O"}, {"frequency_cm-1": 391, "symmetry": "A′ (⊥ b)", "relative_intensity": 7, "raman_active": true, "kinetic_energy": "O 99%", "motion": "stretches Bi–O"}, {"frequency_cm-1": 405, "symmetry": "A′ (⊥ b)", "relative_intensity": 0, "raman_active": true, "kinetic_energy": "O 98%", "motion": "stretches Bi–O"}, {"frequency_cm-1": 409, "symmetry": "A′ (⊥ b)", "relative_intensity": 0, "raman_active": true, "kinetic_energy": "O 99%", "motion": "stretches Bi–O"}, {"frequency_cm-1": 447, "symmetry": "A″ (∥ b)", "relative_intensity": 11, "raman_active": true, "kinetic_energy": "O 99%", "motion": "stretches Bi–O"}, {"frequency_cm-1": 458, "symmetry": "A′ (⊥ b)", "relative_intensity": 26, "raman_active": true, "kinetic_energy": "O 99%", "motion": "stretches Bi–O"}, {"frequency_cm-1": 485, "symmetry": "A′ (⊥ b)", "relative_intensity": 100, "raman_active": true, "kinetic_energy": "O 97%", "motion": "stretches Bi–O"}, {"frequency_cm-1": 500, "symmetry": "A′ (⊥ b)", "relative_intensity": 9, "raman_active": true, "kinetic_energy": "O 97%", "motion": "stretches Bi–O"}, {"frequency_cm-1": 550, "symmetry": "A′ (⊥ b)", "relative_intensity": 2, "raman_active": true, "kinetic_energy": "O 97%", "motion": "stretches Bi–O"}, {"frequency_cm-1": 608, "symmetry": "A′ (⊥ b)", "relative_intensity": 8, "raman_active": true, "kinetic_energy": "O 95%", "motion": "stretches Bi–O"}]}}, "ground_state": {"method": "r²SCAN+rVV10", "program": "dft", "energy_above_hull_meV_per_atom": 76, "magnetic_order": "none"}, "notes_on_the_results": {"notes": ["The second strongest line, at 116i cm⁻¹, is 95% as strong as the strongest, so a small error could make them change places. No line or strength counts as a value, since the structure is unstable.", "The Born charges, as means over directions and each element's atoms, are 4.32 for La, 4.30 for Bi and −2.87 for O. A line's dipole needn't follow from the mean Born charges, since their principal values run from 2.87 to 5.64 for Bi and from −3.87 to −1.89 for O.", "An imaginary frequency means that in r²SCAN+rVV10 the crystal would distort along that vibration. Moving the atoms along the vibration at 116i cm⁻¹ would lower the space group to P1."]}, "run_times": {"this_property": ["r²SCAN+rVV10 finite-difference Γ-point phonons with their ground state (15 atoms, 80 k-points): 4.8 min on 16 vCPUs (AMD EPYC).", "r²SCAN DFPT permittivity and Born charges with their ground state (15 atoms, 80 k-points, further k-points of its own for the field's response): 37 s on 16 vCPUs (AMD EPYC).", "Together these used 87 vCPU-minutes."]}}